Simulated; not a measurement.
{"formula": "Ba2CoSi2O7", "space_group": "P-42_1m", "property": "surface energy and band edges", "of": {"face": "(1 0 0)", "termination": "half a plane of CoO, with O at 0.64 Å beneath it as cut"}, "method": {"name": "r²SCAN+U (U = 2.3 eV on Co) on a slab", "program": "dft"}, "notes": ["The cut leaves half of one plane on each side, and a face that ends in a whole plane can have very different values.", "The cut breaks 11.2 Ba–O (2.79 to 2.92 Å), 4.5 Co–O (1.99 Å) and 2.2 Si–O (1.67 Å) bonds per nm², for the two new faces together.", "The slab is bare and stoichiometric. A learned potential (PET-OMat) chose its cut and starting positions, from which r²SCAN+U relaxed it.", "The remaining notes are on the crystal's structure and ground state.", "In our tests on oxides, the gap in r²SCAN with a U missed measured ones by 0.5 eV on average, and was about as often too wide as too narrow.", "r²SCAN+U can choose the wrong magnetic order, or give one to a crystal that really has none."], "caution": "Some of these results are doubtful; see the notes after them.", "structure": {"cell": {"a": 8.239, "c": 5.415}, "sites": [["Ba", "4e", 0.1653, 0.6653, 0.4907], ["Co", "2a", 0, 0, 0], ["Si", "4e", 0.3636, 0.8636, 0.0419], ["O", "2c", 0, 0.5, 0.8632], ["O", "4e", 0.3602, 0.8602, 0.7459], ["O", "8f", 0.078, 0.1962, 0.8222]], "relaxed_in": "r²SCAN+U (U = 2.3 eV on Co)", "starting_structure": "a measured one from the Crystallography Open Database", "slab": {"atoms": 96, "thickness_A": 16.5, "surface_cell": {"a": 8.24, "b": 10.83, "gamma": 90.0}}}, "values": {"surface_energy_J_per_m2": null, "ionisation_energy_eV": null, "electron_affinity_eV": null}, "ground_state": {"method": "r²SCAN+U", "program": "dft", "energy_above_hull_meV_per_atom": 0, "magnetic_order": "antiferromagnetic"}, "notes_on_the_results": {"notes": ["More than 3.5 Å below the face, neighbouring atoms move 0.5 Å against each other as the slab relaxes, so it may no longer be a piece of this crystal. So its figures are unreliable, and none is given as a value.", "In the slab, the orbitals that have a U started from the crystal's own filling. The free atoms were slightly shaken. Some or all of the outer Co ions ended in another filling than the crystal's. The outer ions' other fillings weren't searched, and one may lie lower."], "on_the_method": {"known_error": "None applies, since it gives no value."}}, "run_times": {"this_property": ["The learned potential PET-OMat, first guess at the structure, which DFT may not use (24 atoms): 7 s on 4 vCPUs (Intel Xeon).", "The learned potential PET-OMat, screening and relaxations of candidate slabs, 4 runs: from 2.4 min (at most 96 atoms, 1 face) to 8.3 min (at most 96 atoms, 11 faces) on 16 vCPUs, summing to 18 min.", "r²SCAN+U relaxation in a fixed cell, 11 runs (spin-polarised): from 37 s (24 atoms, 36 k-points, 6 steps) to 8.4 min (48 atoms, 6 k-points, cell with vacuum, 17 steps) on 16 vCPUs (AMD EPYC), summing to 36 min.", "r²SCAN+U single point, 12 runs (spin-polarised): from 24 s (24 atoms, 54 k-points) to 4.3 min (120 atoms, 9 k-points, cell with vacuum) on 16 vCPUs (AMD EPYC), summing to 16 min.", "r²SCAN+U single point, 2 runs (24 atoms, spin-polarised): 37 s (36 k-points) and 38 s (45 k-points) on 4 vCPUs (AMD EPYC).", "r²SCAN+U single point with band energies, 3 runs (spin-polarised, cell with vacuum): from 3.8 min (72 atoms, 9 k-points, bands at 20 k-points) to 8.9 min (120 atoms, 9 k-points, bands at 17 k-points) on 16 vCPUs (AMD EPYC), summing to 17 min.", "r²SCAN+U single point with band energies, 2 runs (24 atoms, bands at 1 k-point, spin-polarised): 27 s (16 k-points) and 43 s (36 k-points) on 4 vCPUs (AMD EPYC).", "HSE06 single point with band energies (24 atoms, 16 k-points, bands at 1 k-point, spin-polarised): 87 s on 16 vCPUs (AMD EPYC).", "HSE06 single point, unfinished (72 atoms, 4 k-points, spin-polarised, cell with vacuum): 5.0 h on 32 vCPUs (AMD EPYC).", "HSE06 single point, 2 runs (48 atoms, spin-polarised, cell with vacuum): 43 min (4 k-points) and 2.3 h (6 k-points) on 16 vCPUs (AMD EPYC).", "Together these used 231 vCPU-hours.", "These runs were for 4 cuts of its faces together."]}}